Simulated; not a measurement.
{"guest": "Si", "face": "RuAl(100)", "about": "Si in place of Ru, from the face inwards. That bears on whether it gathers at the face of a growing film of RuAl, or is buried in it. The face was cut from the crystal with a = 2.99 Å, with Al outermost.", "method": "Plane-wave PAW DFT in VASP 6.6.1, with its usual datasets at 450 eV. rev-vdW-DF2 made the structures, from the proposals of the learned potential PET-MAD. RPBE, BEEF-vdW and r²SCAN+rVV10 are single points on those, with all lengths scaled to each one's own lattice. The face is an ideal one, in a small cell with no other defect, and energies are electronic unless they say otherwise. The slab is Al40Ru32, 11.8 Å thick with its lowest 24 atoms held, in a cell of 0.72 nm² by 25.5 Å. Its k-mesh is 3×3 for structures and 4×4 shifted for energies, which are extrapolated from a Gaussian smearing of 0.2 eV, and have a dipole correction. The slab's runs have no spin, and each state was tested for a magnet from one start in rev-vdW-DF2. Against rev-vdW-DF2's, lengths are +1.0% in RPBE, +0.6% in BEEF-vdW, -0.4% in r²SCAN+rVV10. The guest is counted from solid Si, and the atom that it replaces from solid Ru, which needn't be in equilibrium with this compound.", "search": "One Ru atom was replaced in each of 2 of its planes. At each site, PET-MAD relaxed 32 starts up to 1.5 Å off the site, and DFT the lowest one or two that stayed within 2.4 Å of it and left the other atoms on theirs. Any structure in which whole planes of the film had slid was set aside, even if lower, since these values are for the unfaulted film. The guest may be lower between the atoms, on top of the face, or where a neighbour has filled the site, none of which is sought here, and nor is any barrier.", "known_errors": ["Our check against measurements, mostly quoted ones, had only lone atoms in pure metals, with no halogen and only two on a lattice site. It added the interstitials' zero-point energies. For the deepest H's energy against the enthalpy of solution in the bulk, in 14 cases (H), rev-vdW-DF2 was off by a mean 0.11 eV (24% of their mean size), and by 21% in the changes between them, which met our mark. The first figure is 42% in RPBE, 52% in BEEF-vdW and 23% in r²SCAN+rVV10. For the face's state against the deepest, beside the enthalpy of segregation, in 15 cases (C, S, Si and H), rev-vdW-DF2 was off by a mean 0.29 eV (23% of their mean size), and by 56% in the changes between them, which missed our mark. The first figure is 25% in RPBE, 25% in BEEF-vdW and 30% in r²SCAN+rVV10. Those on a lattice site were off by 0.70 eV (50%) and 0.75 eV (79%), against measurements that we had marked beforehand as weak.", "In random samples, the differences between a case's states and tops moved by a mean 0.01 eV (1% of their mean size) and at most 0.10 eV, in 174 cases, with two more k-points each way in rev-vdW-DF2. Lone atoms' formation energies then moved by a mean 0.01 eV (1% of their mean size) and at most 0.14 eV, in 171 cases. The Bader charges' grid wasn't tested.", "Our DFT code, a second code with its own datasets, differed on the energies between states and tops by a mean 0.02 eV (1% of their mean size) and at most 0.14 eV, in 122 cases, and in r²SCAN+rVV10 by a mean 0.02 eV (1% of their mean size) and at most 0.15 eV, in 122 cases. It didn't repeat the formation energies.", "On lattice sites, a larger slab moved those differences in rev-vdW-DF2 by a mean 0.11 eV (13% of their mean size) and at most 0.53 eV, in 18 cases, and the formation energies by a mean 0.09 eV (5% of their mean size) and at most 0.59 eV, in 20 cases.", "Between the atoms, a larger slab moved those differences in rev-vdW-DF2 by a mean 0.08 eV (4% of their mean size) and at most 0.37 eV, in 9 cases, and the formation energies by a mean 0.05 eV (4% of their mean size) and at most 0.20 eV, in 9 cases.", "With three times the starts, on the same potential, 1 of 119 states and 1 of 15 tops were new or over 0.05 eV lower."], "sites": [{"site_under_the_outermost_atoms_Å": 1.3, "the_guest_lies": "in the site", "formation_energy_eV": {"rev-vdW-DF2": 1.39, "RPBE": 1.46, "BEEF-vdW": 1.52, "r²SCAN+rVV10": 1.54, "range": "0.15 eV, 10% of their mean size", "signs": "agree"}, "energy_over_that_at_4.3_Å_eV": {"rev-vdW-DF2": 0.7, "RPBE": 0.74, "BEEF-vdW": 0.77, "r²SCAN+rVV10": 0.92, "range": "0.22 eV, 28% of their mean size", "signs": "agree"}, "in_rev-vdW-DF2": {"move_off_the_site_Å": 0.39, "height_over_the_clean_face's_outermost_atoms_Å": -1.64, "nearest_neighbours_Å": {"Ru": [2.49, 2.91, 2.91, 2.91, 2.91], "Al": [2.59, 2.59, 2.59, 2.59, 2.75, 2.75, 2.75, 2.75]}, "bader_charge_e": -0.8, "largest_move_of_a_film_atom_Å": 0.17, "it_and_its_neighbours_Å": "Si 0.00 0.00 -1.64; Ru 0.00 0.00 -4.13; Al -2.27 0.00 -2.88; Al 0.00 2.27 -2.88; Al 2.28 0.00 -2.88; Al 0.00 -2.28 -2.88; Al -2.08 0.00 0.15; Al 2.08 0.00 0.15; Al 0.00 2.08 0.15; Al 0.00 -2.08 0.15; Ru -2.04 2.03 -1.24; Ru 2.04 2.04 -1.24; Ru -2.04 -2.04 -1.24; Ru 2.04 -2.04 -1.24"}}, {"site_under_the_outermost_atoms_Å": 4.3, "the_guest_lies": "in the site", "formation_energy_eV": {"rev-vdW-DF2": 0.68, "RPBE": 0.72, "BEEF-vdW": 0.75, "r²SCAN+rVV10": 0.62, "range": "0.13 eV, 19% of their mean size", "signs": "agree"}, "in_rev-vdW-DF2": {"move_off_the_site_Å": 0.02, "height_over_the_clean_face's_outermost_atoms_Å": -4.33, "nearest_neighbours_Å": {"Al": [2.69, 2.69, 2.69, 2.69, 2.73, 2.73, 2.73, 2.73], "Ru": [2.85, 2.89, 2.89, 2.89, 2.89, 2.9]}, "bader_charge_e": -0.76, "largest_move_of_a_film_atom_Å": 0.17, "it_and_its_neighbours_Å": "Si 0.00 0.00 -4.33; Al 0.00 2.22 -5.85; Al -2.22 0.00 -5.85; Al 2.22 0.00 -5.85; Al 0.00 -2.22 -5.85; Al -2.23 0.00 -2.75; Al 0.00 2.23 -2.75; Al 0.00 -2.23 -2.75; Al 2.23 0.00 -2.75; Ru 0.00 0.00 -7.17; Ru -2.04 2.04 -4.28; Ru -2.04 -2.04 -4.28; Ru 2.04 -2.04 -4.28; Ru 2.04 2.04 -4.28; Ru 0.00 0.00 -1.42"}}], "run_times": ["rev-vdW-DF2 single points on a crystal at several volumes in VASP, 3 runs (2 atoms): 370 to 395 s each on 16 vCPUs (AMD EPYC).", "RPBE single points on a crystal at several volumes in VASP, 3 runs (2 atoms): 23 to 45 s each on 16 vCPUs (AMD EPYC).", "BEEF-vdW single points on a crystal at several volumes in VASP, 3 runs (2 atoms): 378 to 395 s each on 16 vCPUs (AMD EPYC).", "r²SCAN+rVV10 single points on a crystal at several volumes in VASP, 3 runs (2 atoms): 96 to 367 s each on 16 vCPUs (AMD EPYC).", "a search with the learned potential PET-MAD, 3 runs (72 atoms): 42 to 67 s each on 16 vCPUs (AMD EPYC).", "rev-vdW-DF2 relaxation of a slab in VASP, with the learned potential PET-MAD choosing the steps, 4 runs (72 atoms): 925 to 1,344 s each on 16 vCPUs (AMD EPYC, Intel Xeon).", "rev-vdW-DF2 single point on a slab in VASP, with Bader's charges by critic2, 3 runs (72 atoms): 599 to 768 s each on 16 vCPUs (AMD EPYC).", "RPBE, BEEF-vdW and r²SCAN+rVV10 single points on a slab in VASP, 3 runs (72 atoms): 2,134 to 3,118 s each on 16 vCPUs (AMD EPYC, Intel Xeon).", "rev-vdW-DF2 test for spin in VASP, 3 runs (72 atoms): 1,831 to 2,672 s each on 16 vCPUs (AMD EPYC)."]}